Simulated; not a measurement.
{"formula": "BaNbSbO6", "space_group": "P-31c", "property": "self-trapping of a carrier as a small polaron", "of": {"carrier": "electron"}, "method": {"name": "r²SCAN supercell at one k-point, searched from several distortions in PBEsol, with the carrier's self-interaction avoided by taking its energy from an orbital of the distorted, neutral cell and its forces from a run with a twentieth of it, and corrected for the cell's size", "program": "VASP 6.6.1, with our DFT code for the permittivities, and pydefect 0.10.1 for the correction", "known_error": "In 34 cases in oxides and halides, of which only three were free holes, it agreed with measurement on whether a carrier traps itself."}, "notes": ["The supercell has 72 atoms, and its images lie 10.7 Å apart. In that cell, at one mean-value k-point, away from Γ, VASP relaxed two starting distortions with PBEsol, and then with r²SCAN the two lowest that stayed localised. In r²SCAN, at that k-point, the undistorted cell's lowest empty orbital is 65% on Nb, 20% on O and 14% on Sb, counting only what lies within spheres about the atoms, which would miss much of it if it is s-like. The electron's level is the energy of the lowest empty orbital of the distorted, neutral cell.", "The values leave out spin–orbit coupling.", "The remaining notes are on the crystal's structure and ground state.", "In a wide-gap oxide of Ti, V, Nb, Ta, Mo or W, the gap in r²SCAN is typically 0 to 15% below the measured edge of absorption, by our tests."], "caution": "Some of these results are doubtful; see the notes after them.", "values": {"trapping_energy_eV": null}, "structure": {"cell": {"a": 5.368, "c": 11.401}, "sites": [["Ba", "2b", 0, 0, 0], ["Nb", "2c", "1/3", "2/3", 0.25], ["Sb", "2d", "2/3", "1/3", 0.25], ["O", "12i", 0.0012, 0.393, 0.6523]], "relaxed_in": "r²SCAN", "starting_structure": "a calculated one from the Alexandria database"}, "ground_state": {"method": "r²SCAN", "program": "our DFT code", "energy_above_hull_meV_per_atom": 47, "magnetic_order": "none"}, "notes_on_the_results": {"notes": ["The numbers below aren't settled, and the electron may not be trapped at all, since it is spread over many atoms, and bound only by the correction for the cell's size.", "The electron traps itself, and gains 0.21 eV over a free one at the conduction-band bottom. Its level lies 0.92 eV below that edge, and the distortion costs 0.71 eV of that. But here the electron lies on a row of Nb atoms, 5.37 Å apart, that runs right through the supercell and its images, though the correction for the cell's size takes it for a point charge. So its shape and its level's depth can't be trusted, and its gain is probably too large. In Ca₃SrO₄, the one oxide whose holes we tested for this, in PBEsol, larger cells lowered the gain by up to 0.1 eV.", "21% of its orbital is on one Nb, with 35% in all on two more Nb and 12% on one Sb, up to 5.4 Å away. The first Nb's 6 bonds to O, of 2.01 Å, change by between −0.02 and +0.02 Å.", "These energies already include pydefect's correction for the cell's small size, mostly for the ions' polarisation beyond it. It lowers the electron's energy by 0.37 eV and deepens its level by 0.77 eV, but those parts depend on the supercell, and only the totals belong to the crystal. The correction uses a high-frequency permittivity of 3.1 to 4.0 by axis, and a static permittivity of 12.2 to 15.5 by axis.", "The other starting structure left the electron on a single Nb (one with 6 O neighbours), 0.02 eV higher (too little to tell which is truly lower).", "Hopping barrier: not settled, since at a hop's midpoint the carrier spreads too far for this cell to show whether it is still bound."]}, "run_times": {"this_property": ["Our DFT code, r²SCAN single point (18 atoms, 48 k-points): 11 s on 4 vCPUs (AMD EPYC).", "Our DFT code, r²SCAN DFPT Γ-point phonons, permittivity and Born charges with their ground state (18 atoms, 48 k-points, further k-points of its own for the field's response): 33 s on 16 vCPUs (AMD EPYC).", "pydefect, finite-size charge corrections, 6 runs: 2 to 3 s each on 4 vCPUs, summing to 13 s."]}}